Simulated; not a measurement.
{"formula": "NaAgSnCl4", "space_group": "Imma", "property": "Bader charges", "method": {"name": "r²SCAN+rVV10, with Bader's analysis of the density", "program": "our DFT code", "known_error": "In our tests on over 100 crystals, our DFT code's and VASP's mean charges of an element differed by 0.01 e in the median, and by about 0.3 e at most, in perchlorates, where our DFT code's match a calculation with all the electrons."}, "notes": ["A Bader charge is not an oxidation state: in a salt it's usually smaller, and in an alloy it also counts how the atoms share the space.", "Our own script averages the atoms' charges, and gives any maximum of the density on a bond between two like atoms of a non-metal or metalloid to those atoms.", "The values leave out spin–orbit coupling.", "The remaining notes are on the crystal's structure and ground state.", "r²SCAN+rVV10 puts Cu's and Ag's filled d levels too high, so such a compound's gap is typically 1 to 2 eV too narrow, and can close."], "structure": {"cell": {"a": 7.913, "b": 8.373, "c": 11.255}, "sites": [["Na", "4c", 0.25, 0.25, 0.25], ["Ag", "4e", 0, 0.25, 0.6527], ["Sn", "4a", 0, 0, 0], ["Cl", "8h", 0, 0.0216, 0.2491], ["Cl", "8i", 0.2461, 0.25, 0.001]], "relaxed_in": "r²SCAN+rVV10", "starting_structure": "a calculated one from the Alexandria database"}, "values": {"mean_charges_e": {"Na": 0.88, "Ag": 0.61, "Sn": 1.33, "Cl": -0.7}, "mean_basin_volumes_Å3": {"Na": 8.9, "Ag": 24.5, "Sn": 22.2, "Cl": 32.5}}, "ground_state": {"method": "r²SCAN+rVV10", "program": "our DFT code", "energy_above_hull_meV_per_atom": 62, "magnetic_order": "none"}, "run_times": {"this_property": ["Our DFT code, r²SCAN+rVV10 single point with Bader charges (14 atoms, 5×5×5 k-mesh): 7 s on 16 vCPUs (AMD EPYC)."]}}